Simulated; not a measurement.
{"formula": "ScRu2Sn", "space_group": "P4/mmm", "property": "optical response and colour of a metal", "method": {"name": "r²SCAN", "program": "dft", "known_error": "In our tests on 21 metals, its reflectance near 633 nm missed the measured one by 4 percentage points in the median, but by 19 to 28 in copper, TiN and AuAl₂, and in an earlier test by 38 in VN."}, "notes": ["The spectrum is that of independent particles, without local fields or spin–orbit coupling. The free electrons' damping isn't calculated, but taken as 0.1 eV. The transitions between bands are smeared by 0.1 eV, and their lifetimes, which would smooth peaks and dips, are left out.", "A reflectance is a flat surface's at normal incidence, and the colour is that of its mirror reflection in daylight. They and ε are means over polarisations. The film is free-standing and has that mean ε, and the sunlight is AM1.5G. The sphere is far smaller than the wavelength, and a value for a range is a mean over photon energy. The dip is the lowest clear local minimum from 390 to 750 nm, and its place is only rough.", "The lowest plasmon is taken as the first energy at which ε₁ rises through zero with an ε₂ under 2, or under 5 if that zero is sharp. The strongest peak of energy loss can lie far higher. Over 8 eV ε₁ often grazes zero, so the plasmon can be many eV wide, and another zero could have counted. Its energy hasn't been tested against measurement."], "values": {"unscreened_plasma_energy_of_free_electrons_eV": 4.71, "least_unscreened_plasma_energy_over_polarisations_eV": 4.53, "polarisation_of_plasmon_and_onset": "none, as they are those of the mean ε", "lowest_plasmon_eV": 14.76, "interband_onset_eV": null, "reflectance_percent": {"450 nm": 42, "550 nm": 48, "633 nm": 45, "650 nm": 44}, "permittivity_at_633_nm": {"ε1": 13, "ε2": 17}, "dip_in_reflectance": {"wavelength_nm": 450, "reflectance_percent": 42}, "interband_ε2": {"0.5 eV": 22, "0.75 eV": 9.6, "1 eV": 6.9, "1.25 eV": 8.3, "1.5 eV": 12, "2 eV": 18, "3 eV": 16, "5 eV": 15}, "colour_CIELAB": {"L*": 74, "a*": -1, "b*": 4, "C*": 5}, "sunlight_absorbed_by_an_opaque_piece_percent": 51, "daylight_through_a_10_nm_film_percent": 24, "width_of_hyperbolic_range_eV": 0.0, "absorption_of_a_small_sphere_in_water_um2_per_um3": {"400 to 700 nm": 10, "700 to 1350 nm": 7.4}, "mean_interband_ε2_from_800_to_2500_nm": 10}, "structure": {"cell": {"a": 3.225, "c": 6.3}, "sites": [["Sc", "1a", 0, 0, 0], ["Ru", "2h", 0.5, 0.5, 0.2576], ["Sn", "1b", 0, 0, 0.5]], "relaxed_in": "r²SCAN", "starting_structure": "a calculated one from the Open Quantum Materials Database"}, "ground_state": {"method": "r²SCAN", "program": "dft", "energy_above_hull_meV_per_atom": 90, "magnetic_order": "none"}, "notes_on_the_results": {"notes": ["The free electrons' plasma energy is 4.71 eV (4.8 across c and 4.5 along c). The mean ε₁ first rises through zero at 1.10 eV, but with an ε₂ of 9.0 that is too damped to count as a plasmon. The lowest zero that is sharp, or has little loss, is the plasmon at 14.76 eV.", "Up to 8 eV, the mean ε₂ of the transitions between bands has local peaks of 21 at 2.1 eV, 20 at 3.5 eV, 15 at 5.0 eV and 9.5 at 6.5 eV. It is already over 1 at 0.3 eV, the lowest energy that is looked at, so no onset is given. A clear window, in which it stays under 1 just above the plasmon, is looked for only where the plasmon lies under 5 eV.", "At 633 nm, depending on the polarisation, it reflects 47% across c and 43% along c, a contrast of 4 points.", "Between 0.5 and 5 eV, a small sphere of it in water absorbs with its most prominent peak at 1.04 eV, where its cross-section for each volume is 15 μm² per μm³ and ε is −3.1 + 6.1i for the polarisation that absorbs most. By 5 eV that cross-section has risen further, to 33. The sphere's plasmon needs ε₁ near −3.5 and a small ε₂.", "From 4.24 eV to 4.67 eV, ε₁ is negative for one polarisation and positive for another, and that is the widest of several such stretches. But to count as hyperbolic it has to be larger in size than ε₂ in both, and no such range is 0.05 eV wide. Within that stretch it comes nearest at 4.44 eV, where ε is −1.2 + 13i across c and 3.0 + 12i along c.", "The remaining notes are on the crystal's structure and ground state.", "The crystal lies 90 meV per atom above another structure of this formula, one from the Materials Project in space group Fm-3m."]}, "run_times": {"this_property": ["r²SCAN single point with independent-particle optics (4 atoms, 968 k-points, 484-point k-mesh for the optics, 65 bands, k·p interpolation between the k-points): 38 s on 4 vCPUs (Intel Xeon)."]}}